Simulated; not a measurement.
{"formula": "Tl2YPuS4", "space_group": "P2/m", "property": "magnetic ordering temperature, exchange couplings and magnons", "method": {"name": "r²SCAN+rVV10 fit to collinear orders' energies, with a classical Monte Carlo", "program": "The DFT code and UppASD 6.0.2", "known_error": "Our tests had too few crystals with such spins to give its error."}, "notes": ["These values belong to the calculated collinear order, which may well not be the real one, and another order would have others.", "The couplings are from the energies of collinear orders, with the relaxed crystal held. 16 runs were made, in cells of up to 32 atoms. The k-meshes have 24 to 48 points.", "The Curie–Weiss temperature is much rougher than an ordering temperature, and can have the wrong sign where couplings compete.", "With the same couplings, quantum spins S would have mean-field and Curie–Weiss temperatures (S + 1)/S times as large as these classical ones.", "The remaining notes are on the crystal's structure and ground state.", "A partly filled 5f shell has several states in r²SCAN, and a calculation can end in one that is up to 0.1 eV per atom above the lowest, with another gap and another ranking of the magnetic orders.", "r²SCAN puts the filled 5f levels of plutonium too high and the empty ones too low, so the real gap may be much wider than r²SCAN's.", "With spin–orbit coupling a gap in r²SCAN+rVV10 is usually too narrow, so it needn't be nearer the real one than the gap without.", "r²SCAN+rVV10 can choose the wrong magnetic order, or give one to a crystal that really has none."], "caution": "Some of these results are doubtful; see the notes after them.", "values": {"neel_temperature_K": null}, "structure": {"cell": {"a": 7.042, "b": 4.04, "c": 7.765, "beta": 107.4}, "sites": [["Tl", "1a", 0, 0, 0], ["Tl", "1e", 0.5, 0.5, 0], ["Y", "1f", 0, 0.5, 0.5], ["Pu", "1g", 0.5, 0, 0.5], ["S", "2m", 0.2287, 0, 0.7004], ["S", "2n", 0.2611, 0.5, 0.2983]], "relaxed_in": "r²SCAN+rVV10", "starting_structure": "a calculated one from the Alexandria database"}, "ground_state": {"method": "r²SCAN+rVV10", "program": "dft", "energy_above_hull_meV_per_atom": 1, "magnetic_order": "antiferromagnetic"}, "notes_on_the_results": {"notes": ["Because of the f moments of Pu, none of the figures below is given as a value.", "They are fitted to E = −Σ J e·e over pairs of unit vectors, so a positive J favours parallel spins. There are 5 couplings, out to 8.1 Å, which take in those of longer bonds. Of the couplings, 3 are too small to tell from none, and taken as none. The fit misses the energies by 0.35 meV per spin, where those energies span 12 meV per spin. So large a misfit could hide weak couplings that matter, so the results are rough. The spins are Pu 5.0 μB, by the orders' net moments. Spin–orbit coupling is left out, and the functional describes the f moments of Pu badly, so what follows may be far from the truth. One of the orders lies 5.0 meV per spin below the calculated order.", "The chief couplings in meV, each with the first atom's number of such neighbours and how their spins lie: Pu–Pu −3.08 (2 at 4.04 Å, opposed), −4.15 (2 at 8.08 Å, parallel).", "All of one atom's couplings add up to: Pu −2.14 meV. In such a sum each counts as positive where it favours this order. In the model, parallel spins lie 6.2 meV per spin above this order, with the structure held.", "Cooled in UppASD, the model ends in a spiral or canted state, 5.5 meV per spin below this order. In that state the Pu–Pu pairs at 4.04 Å that are opposed in this order have a mean cosine of −0.17, and the Pu–Pu pairs at 8.08 Å that are parallel in this order have a mean cosine of −0.94.", "In a classical Monte Carlo (UppASD) the cooled state orders at 1.1 K, against 34 K in mean field. That state isn't the collinear order that was calculated. Its couplings of over a twentieth of the strongest join the spins only into chains. The Monte Carlo's figure then rests on what little holds the order together, and on the shape of the sample that was simulated, so it isn't given as a value. Whether and where the real crystal orders would also depend on quantum fluctuations and on the anisotropy, which is left out. The Curie–Weiss temperature is −56 K for these classical spins.", "The remaining notes are on the crystal's structure and ground state.", "The ground state's moments on plutonium are the spins alone, without the orbital moments that spin–orbit coupling brings. The real moments on plutonium, and their order, may be quite different, or they may vanish."]}, "run_times": {"this_property": ["r²SCAN+rVV10 single point, 16 runs (spin-polarised): from 24 s (16 atoms, 48 k-points) to 3.9 min (32 atoms, 24 k-points) on 16 vCPUs, summing to 18 min.", "UppASD, classical Heisenberg Monte Carlo temperature scan with the model's ground state (2 spins and 4 couplings per cell, supercells of some thousands of spins): 98 s on 16 vCPUs (AMD EPYC).", "Together these used 5.2 vCPU-hours."]}}